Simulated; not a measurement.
{"formula": "Ba2CuAmO6", "space_group": "I4/m", "property": "relaxed structure and formation energy", "method": {"name": "r²SCAN+U (U = 3 eV on Cu)", "program": "dft", "known_error": "On oxides, oxysalts and halides of mono- and divalent Cu in our tests, each left out of the fit of its elements' energies, it missed measured formation enthalpies by 0.02 eV per atom on average."}, "notes": ["DFT took every step of the relaxation. No distortion of lower symmetry was looked for, except any that an order of spins or orbitals brings, so the crystal may be unstable against one.", "The values with spin–orbit coupling rest on a further run, with no atom moved and the spins started along c. All the others leave it out. With Pa to Cm we haven't tested the coupling's effect on the formation energy against measurement, and it can differ much between functionals and between programs.", "The hull is built from a list of measured and predicted phases of these elements, in the same method. Most of those were relaxed by a learned potential and then loosely by DFT, which in a few left the potential's cell as it was.", "The energies of the metals with a U, and of O₂, F₂ and Cl₂, each have a shift that is fitted to measured formation enthalpies.", "The density takes Am's mass number as 243.", "A label such as O1 counts that element's sites, in the structure's order.", "Nearly all the compounds of Am from which the hull is built are copies of like elements' compounds, so a missing competing phase is likelier than usual.", "A partly filled 5f shell has several states in r²SCAN, and a calculation can end in one that is up to 0.1 eV per atom above the lowest, with another gap and another ranking of the magnetic orders. In our tests against measurement, r²SCAN bound trivalent americium too weakly, by about 0.8 eV for each Am atom, and tetravalent by 0.4. So it can make americium divalent where it really isn't.", "The moments on americium are the spins alone, without the orbital moment. In trivalent americium, the usual kind, the orbital moment cancels the spin, so americium may really have no moment.", "Americium has no stable isotope, so this crystal is radioactive.", "Its gap is called direct or indirect in the zone of the magnetic cell, which is twice as large as the crystal's primitive cell and folds its bands. r²SCAN puts the filled 5f levels of americium too high and the empty ones too low, so the real gap may be much wider than r²SCAN's, as it was by 1.5 to 2 eV in our tests of three dioxides.", "r²SCAN+U can choose the wrong magnetic order, or give one to a crystal that really has none."], "caution": "Some of these results are doubtful; see the notes after them.", "structure": {"cell": {"a": 5.754, "c": 8.783}, "sites": [["Ba", "4d", 0, 0.5, 0.25], ["Cu", "2a", 0, 0, 0], ["Am", "2b", 0, 0, 0.5], ["O", "4e", 0, 0, 0.275], ["O", "8h", 0.225, 0.2567, 0]], "relaxed_in": "r²SCAN+U (U = 3 eV on Cu)", "before_relaxation": {"source": "a guess, made by putting other elements into another crystal's structure, with its cell estimated from like compounds, by learned potentials and a fit to DFT's volumes", "left_out_as_compressed": true, "compared_with": "the relaxed cell, which is over 3% larger"}}, "values": {"formation_energy_eV_per_atom": -2.439, "energy_above_hull_meV_per_atom": 0, "band_gap_eV": 0.51, "gap_is_direct": false, "least_direct_gap_eV": 0.61, "density_g_per_cm3": 7.73, "volume_Å3_per_atom": 14.54, "magnetic_order": "antiferromagnetic", "kind_of_order_is_decided_in_this_method": true, "net_moment_μB_per_formula_unit": 0.0, "formation_energy_with_spin_orbit_eV_per_atom": -2.516, "band_gap_with_spin_orbit_eV": 0.52, "dimensions_of_bonding": 3, "is_polar": false, "nearest_neighbours_Å": {"Cu–O": 1.96, "Am–O": 1.98, "Ba–O": 2.89}, "neighbours": {"Ba": "12 O (4 at 2.89, 4 at 2.91 and 4 at 3.08 Å) [BaO₁₂ cuboctahedron]", "Cu": "6 O (4 at 1.96 and 2 at 2.42 Å) [CuO₆ octahedron, uneven bonds]", "Am": "6 O (2 at 1.98 and 4 at 2.11 Å) [AmO₆ octahedron]", "O1": "1 Am at 1.98 Å, 1 Cu at 2.42 Å and 4 Ba at 2.89 Å", "O2": "1 Cu at 1.96 Å, 1 Am at 2.11 Å and 4 Ba (2 at 2.91 and 2 at 3.08 Å)"}, "shortest_distances_of_other_pairs_Å": {"Ba–Cu": 3.62, "Ba–Am": 3.62}, "lowest_mixture_of_other_formulas": [{"formula": "Ba2Am2O7", "space_group": "Imma", "share_of_atoms": 0.367, "formation_energy_eV_per_atom": -2.954, "structure_is_by_analogy": true}, {"formula": "Ba2Cu3O6", "space_group": "P2/m", "share_of_atoms": 0.367, "formation_energy_eV_per_atom": -1.618, "structure_is_from": "the Materials Project"}, {"formula": "Ba2AmO5", "space_group": "C2/c", "share_of_atoms": 0.267, "formation_energy_eV_per_atom": -2.833, "structure_is_by_analogy": true}], "energy_above_that_mixture_meV_per_atom": -7}, "notes_on_the_results": {"notes": ["Through its 12 O, Ba shares faces with 6 Ba, 4 Cu and 4 Am, and corners with 12 Ba. Through its 6 O, Cu shares faces with 8 Ba, and corners with 6 Am. Through its 6 O, Am shares faces with 8 Ba, and corners with 6 Cu.", "The formation energy is relative to bcc Ba, Cu's fitted energy, distorted double hcp Am (antiferromagnetic in r²SCAN, unlike the real metal) and O₂'s fitted energy.", "Another structure of this formula, one built by analogy with a form of Ba₂CuUO₆, in space group I4/mmm, is level with the crystal, and has nearly the same volume.", "The relaxed crystal is itself among the listed phases, one built by analogy with a form of Ba₂CuUO₆.", "A distortion to a lower symmetry strains the crystal by up to 0.4% and shifts atoms by up to 0.03 Å, which is averaged out in the structure that is given. Before that averaging, Am has 6 O (2 at 1.98, 2 at 2.07 and 2 at 2.16 Å); Cu has 6 O (2 at 1.94, 2 at 1.99 and 2 at 2.42 Å).", "Occupations of the d shells' natural orbitals, out of 1 for each spin, with U = 3 eV on Cu: Cu, majority 1.00 × 2, 0.99, 0.98, 0.95 and minority 1.00 × 2, 0.99, 0.97, 0.38.", "The electrons with a U may settle in several states, and this is the lowest that a search found in this cell.", "Spin–orbit coupling changes the gap by at most a third, and on average narrows the direct gaps by under a third of the least one, so the bands are taken not to be inverted by it."]}, "run_times": {"relaxation_and_ground_state": ["r²SCAN+U single point, 21 runs (spin-polarised): from 19 s (10 atoms, 6×6×6 k-mesh, light settings) to 82 s (10 atoms, 5×5×5 k-mesh, light settings) on 4 vCPUs, summing to 15 min.", "r²SCAN+U single point, 51 runs (spin-polarised): from 8 s (20 atoms, 64 k-points, light settings) to 8.0 min (20 atoms, 108 k-points, light settings) on 16 vCPUs, summing to 55 min.", "r²SCAN+U search for the lowest filling of the orbitals, 3 runs (spin-polarised, light settings): from 30 s to 91 s (both of those: 10 atoms, 16 k-points) on 4 vCPUs (Intel Xeon), summing to 2.6 min.", "r²SCAN+U relaxation, 10 runs (spin-polarised): from 22 s (10 atoms, 5×5×5 k-mesh, 4 steps) to 11 min (20 atoms, 72 k-points, 20 steps) on 16 vCPUs, summing to 45 min.", "r²SCAN+U single point with band energies, 4 runs (20 atoms, spin-polarised): from 15 s (36 k-points, bands at 16 k-points) to 2.2 min (150 k-points, bands at 42 k-points) on 16 vCPUs, summing to 4.1 min.", "r²SCAN+U+SOC single point with band energies, 2 runs (20 atoms, 36 k-points): 3.8 min (bands at 16 k-points) and 21 min (with a search for the band edges over many further k-points) on 16 vCPUs (Intel Xeon).", "Together these used 35 vCPU-hours."]}}